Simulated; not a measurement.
{"formula": "TiC", "space_group": "Fm-3m", "property": "the elastic constants, and the bulk, shear and Young's moduli", "method": {"name": "small strains, starting from the crystal as relaxed in vdW-DF-cx", "program": "VASP 6.6.1", "run_in": "vdW-DF-cx", "as_run": ["VASP strained the relaxed crystal, in vdW-DF-cx."], "in_general": "The cell is strained slightly along each independent direction, its atoms are relaxed, and the elastic constants are read from the stresses, in the ground state's own method and magnetic order. The moduli are Hill's means for a dense polycrystal at 0 K. They say how a perfect crystal gives at first, and nothing of when it yields or breaks. Our DFT code, VASP or ABINIT gives the forces and stresses, and our own scripts fit the constants to them. Outside our DFT code they also relax the atoms, and they correct VASP's stress for its cutoff."}, "notes": ["VASP strained the relaxed crystal, in vdW-DF-cx."], "values": {"bulk_modulus_in_GPa": 264, "shear_modulus_in_GPa": 189, "Young's_modulus_in_GPa": 457}, "structure": {"cell": {"a": 4.305}, "sites": [["Ti", "4a", 0, 0, 0], ["C", "4b", 0.5, 0.5, 0.5]], "relaxed_in": "vdW-DF-cx", "starting_structure": "a measured one from the Crystallography Open Database"}, "notes_on_the_results": {"notes": ["Elastic constants in GPa (atoms relaxed under strains of about 2%): C₁₁ = 555, C₁₂ = 119, C₄₄ = 171.", "A polycrystal, by Hill's mean: bulk modulus 264 GPa, shear modulus 189 GPa, Young's modulus 457 GPa, Poisson's ratio 0.21."]}, "run_times": {"this_calculation": ["The learned potential PET-OMat, finite-difference Hessian to precondition DFT's relaxation, 2 runs (2 atoms): 1 s each on 4 vCPUs (AMD EPYC).", "VASP, vdW-DF-cx relaxation in a fixed cell for the elastic constants, 2 runs (2 atoms, 27×27×27 k-mesh, 1 step): 85 s to 1.8 min each on 16 vCPUs (AMD EPYC).", "Together these used 51 vCPU-minutes."]}}